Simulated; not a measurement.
{"formula": "Cd4ZnS5", "space_group": "R3m", "property": "vacancy", "of": {"defect": "Cd vacancy", "site": ["Cd", "3a", 0, 0, 0.4019], "charge": 0}, "method": {"name": "r²SCAN supercell, relaxed in a fixed cell", "program": "dft", "known_error": "In 25 pure metals the vacancy's energy was 0.3 eV from the measured one on average and up to 1.1 eV off, and five vacancies other than O's in compounds with a gap were 0.2 to 1.1 eV too low; no alloy or metallic compound was checked, and of magnetic compounds only two oxides, whose O vacancies were 0.3 and 0.9 eV too high."}, "notes": ["It is in a supercell of 70 atoms that repeats every 10.8 Å.", "In the compound the chemical potential of Cd is at most its element's, and wherever it is lower, the vacancy costs less by as much.", "Only the neutral defect was calculated, though in a crystal with a gap a charged one may cost less.", "An element's sites are numbered in the order in which the structure lists them.", "The remaining notes are on the crystal's structure and ground state.", "The gap in r²SCAN is typically 20 to 30% too narrow, by our tests."], "values": {"formation_energy_with_its_atom_put_in_its_element_eV": 3.86, "element_as": "hcp Cd (space group P6_3/mmc)", "change_of_net_moment_muB": 0.0}, "structure": {"cell": {"a": 4.078, "c": 50.371}, "sites": [["Cd", "3a", 0, 0, 0], ["Cd", "3a", 0, 0, 0.1963], ["Cd", "3a", 0, 0, 0.4019], ["Cd", "3a", 0, 0, 0.5981], ["Zn", "3a", 0, 0, 0.7988], ["S", "3a", 0, 0, 0.0503], ["S", "3a", 0, 0, 0.2465], ["S", "3a", 0, 0, 0.4524], ["S", "3a", 0, 0, 0.6484], ["S", "3a", 0, 0, 0.8449]], "relaxed_in": "r²SCAN", "starting_structure": "a calculated one from the Alexandria database"}, "ground_state": {"method": "r²SCAN", "program": "dft", "energy_above_hull_meV_per_atom": 24, "magnetic_order": "none"}, "notes_on_the_results": {"notes": ["Of the sites that DFT relaxed, the cheapest is Cd3. With no atom moved, it would take 4.73 eV in a run without spin, and perhaps far less with spin.", "Relaxing moves the nearest atoms: 4 S by 0.18 to 0.73 Å inwards. That counts only the distance from the site, and the whole move is up to 1.19 Å. The distances that shorten by 0.4 Å or more, to under 3.6 Å, are 1 S–S from 4.19 to 2.11 Å, 1 Cd–Zn from 3.97 to 3.57 Å and 2 Zn–Zn from 4.08 to 3.54 Å. Further out, 1 Cd and 1 Zn move by 0.6 Å.", "The crystal's gap in r²SCAN is 1.62 eV, and the vacancy leaves no level deep in it, and no free electrons or holes. Its filled levels lie up to about 0.2 eV above the valence band.", "A learned potential (PET-OMat) gave DFT its first guesses. It also pushed the atoms around this vacancy to look for other minima, and the lowest that it reached in that way led DFT to the form that counts. Such a search can miss a still lower one. Six further starting structures for DFT, on three of the sites, had a new bond between two of the vacancy's anions. Those gave no clearly lower form. Also relaxed: Cd1 from a starting structure with bonded anions, 0.35 eV higher (its largest move is S's 1.03 Å and its shortest new contact is S–S at 2.11 Å); Cd4 from a starting structure with bonded anions, 0.36 eV higher (its largest move is S's 1.03 Å and its shortest new contact is S–S at 2.11 Å); Cd3 from a starting structure with bonded anions, 0.37 eV higher (its largest move is S's 1.03 Å and its shortest new contact is S–S at 2.11 Å); Cd4 from a starting structure with bonded anions, 0.41 eV higher; Cd1 from a starting structure with bonded anions, 0.42 eV higher; Cd4 from its first guess, 0.56 eV higher; Cd1 from its first guess, 0.56 eV higher; Cd2, 0.57 eV higher; Cd3 from its first guess, 0.58 eV higher."]}, "run_times": {"this_property": ["The learned potential PET-OMat, relaxations of a supercell with a vacancy (69 atoms, 4 defect positions): 47 s on 16 vCPUs (AMD EPYC).", "r²SCAN relaxation in a fixed cell, 16 runs (4 k-points): from 31 s (69 atoms, 5 steps) to 1.7 min (69 atoms, spin-polarised, 6 steps) on 16 vCPUs (AMD EPYC), summing to 12 min.", "r²SCAN single point, 27 runs (69 atoms): from 20 s (4 k-points) to 76 s (4 k-points, spin-polarised) on 16 vCPUs (AMD EPYC), summing to 17 min.", "r²SCAN single point, 2 runs (10 atoms): 13 s (28 k-points) and 28 s (84 k-points) on 4 vCPUs (AMD EPYC).", "Together these used 8.1 vCPU-hours.", "Its runs, timed or not, include those on the perfect crystal, but not any shared ones behind its element's energy."]}}